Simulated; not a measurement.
{"step": "CH3C(O)O* → CH2C(O)O* + H*", "face": "Ir(111)", "about": "Part of a network of reactions for the thermal atomic layer deposition of Ir on itself. The slab was cut from the crystal at rev-vdW-DF2's lattice (a = 3.859 Å), and is 11.1 Å thick, with its lowest 67% of atoms held. In rev-vdW-DF2's tests of this slab with Cl, CO and an adatom, a finer k-mesh than the energies' moved an energy of adsorption by up to 0.02 eV (1.0%), a wider cell (where the site was the same) by 0.05 eV (2.3%), and more held layers by 0.06 eV (2.9%), where the percentages are of those energies' mean size.", "method": "Plane-wave PAW DFT in our DFT code. rev-vdW-DF2 made the structures and vibrations, from starts that learned potentials proposed, and r²SCAN+rVV10, optB88-vdW and RPBE are single points on those structures. optB88-vdW is close kin to rev-vdW-DF2, so their agreement shows little, and RPBE has no dispersion, so it binds large fragments too weakly. A star marks what is adsorbed. Each fragment is alone in its cell on a clean face, where a film that grows is crowded and rough. Energies are electronic, with no zero-point energy unless they say so. The slab is Ir96, with its lowest 64 atoms held, in a cell of 1.03 nm² by 30 Å, with a dipole correction. Its k-mesh is 2×2 shifted for structures and 3×3 shifted for energies, which are extrapolated from a Gaussian smearing of 0.2 eV. Each energy had a search for lower electronic states. rev-vdW-DF2's also tested for a magnet, and the other methods have spin only where it found one. Wavenumbers are with the slab held still, so by the reduced mass the stretch of a bond to one of its atoms is too low, by up to about half where that atom is much the lighter. Reactants and products are each at their lowest found, and apart, from runs that aren't among those timed here. Atoms count as bonded within 1.22 times the sum of their covalent radii plus 0.1 Å, and hollows of different stacking aren't told apart.", "search": "The learned potential PET-MAD began 18 scans and 40 guesses with the bonds half made, and refined the lowest, which it also tried at 24 other places. Another learned potential climbed from 32 copies of the lowest tops. DFT tried 1 of the lowest paths, and a lower one may exist. Moves between sites and conformers are taken to be faster than the step. One calculator jumped between all these structures, which is the likely cause of any warning on its trajectory's energy.", "known_errors": ["Against 15 barriers of small molecules on Ru, Rh, Ir and NiAl, derived from measurements (three are those of functionals that match molecular beams, one of them RPBE), the mean absolute error was 0.41 eV (46% of the mean size) in rev-vdW-DF2, 0.50 (55%) in r²SCAN+rVV10, 0.35 (39%) in optB88-vdW and 0.16 (18%) in RPBE. On average rev-vdW-DF2 put the 7 from the gas 0.56 eV (77%) too low, the 5 splittings on the surface 0.29 eV (31%) too low and the 3 recombinations 0.28 eV (22%) too high. In rev-vdW-DF2, 29 differences between them of over 0.2 eV (0.87 on average) were 58% off, and 86% had the right sign. So rev-vdW-DF2 missed our pass mark (0.2 eV and 25%, with differences under 50% off and 85% right in sign). RPBE met it. Trends between faces are barely tested. No measured case had a halogen, a precursor or a large ligand, or was on Mo or a silicide.", "A random 162 steps were searched again on PET-MAD alone, about three times as hard and from another seed. In rev-vdW-DF2 its top was over 0.1 eV lower (about 14% of a typical barrier) in 24, and that much higher in 11. Only 10 of the lower ones were converged saddles that lead to the products, and those were at most 0.5 eV lower.", "As a test of the program alone, VASP made r²SCAN+rVV10 single points on the same structures for 1099 steps of smaller fragments without spin. Its barriers differed from our DFT code's by a mean 0.004 eV (0.6% of their mean size), and by at most 0.03."], "outcome": "The top is a saddle that was converged on DFT's forces, with a negative curvature along its mode. DFT relaxations from its two sides gave the structures before and after it. Those could stop at 0.05 eV/Å, so either may be a shelf and no true minimum.", "top_above_the_reactants_eV": {"rev-vdW-DF2": 1.3, "r²SCAN+rVV10": 1.21, "optB88-vdW": 1.42, "RPBE": 1.68, "range": "0.47 eV, 34% of their mean size (0.21 eV without RPBE)"}, "reaction_energy_eV": {"rev-vdW-DF2": 0.4, "r²SCAN+rVV10": 0.25, "optB88-vdW": 0.49, "RPBE": 0.81, "range": "0.56 eV, 115% of their mean size (0.24 eV without RPBE)", "signs": "agree"}, "rates": {"about": "By transition-state theory, at kT/h over the highest in free energy of the top and the two sides, with no tunnelling, diffusion or count of equivalent paths. Where two fragments meet, a constant is per site, and is to be multiplied by both coverages. The adsorbate's atoms vibrate harmonically on a rigid slab, with imaginary modes and those under 50 cm⁻¹ raised to that, which understates the entropy of what is loosely bound.", "°C": [200, 300, 400], "forward": {"rev-vdW-DF2_zero_point_change_to_the_top_eV": -0.17, "rev-vdW-DF2_prefactor_over_the_top_at_300_°C_per_s": "1.0e+12", "log10_rate_constant_per_s": {"rev-vdW-DF2": [-0.1, 2.1, 3.6], "r²SCAN+rVV10": [0.9, 2.9, 4.3], "optB88-vdW": [-1.4, 1.0, 2.7], "RPBE": [-4.1, -1.2, 0.8], "range": [5.0, 4.1, 3.5], "range_without_RPBE": [2.3, 1.9, 1.6]}}, "backward": {"rev-vdW-DF2_zero_point_change_to_the_top_eV": -0.04, "rev-vdW-DF2_prefactor_over_the_top_at_300_°C_per_s": "1.5e+13", "log10_rate_constant_per_s": {"rev-vdW-DF2": [4.0, 5.6, 6.8], "r²SCAN+rVV10": [3.4, 5.1, 6.4], "optB88-vdW": [3.6, 5.3, 6.5], "RPBE": [4.3, 5.9, 7.0], "range": [0.9, 0.8, 0.6], "range_without_RPBE": [0.6, 0.5, 0.4]}}}, "in_rev-vdW-DF2": {"apart": {"CH3C(O)O*": "O to 1 Ir (×2)", "CH2C(O)O*": "C to 1 Ir; O to 1 Ir (×2)", "H*": "H to 1 Ir"}, "along_the_path": {"before": {"eV_against_the_top_on_the_structures_mesh": -1.3, "parting_C1–H3_Å": 1.1, "bonded": "O to 1 Ir (×2)"}, "top": {"eV_against_the_top_on_the_structures_mesh": 0.0, "parting_C1–H3_Å": 1.44, "bonded": "C to 1 Ir; H to 1 Ir; O to 1 Ir (×2)"}, "after": {"eV_against_the_top_on_the_structures_mesh": -0.73, "parting_C1–H3_Å": 3.48, "bonded": "C to 1 Ir; H to 3 Ir; O to 1 Ir (×2)"}}, "at_the_top": {"bonds_to_the_slab_Å": {"C1–Ir(s)": [2.34], "H3–Ir(s)": [1.68], "O6–Ir(s)": [2.09], "O7–Ir(s)": [2.09]}, "own_bonds_Å": {"C1–H2": 1.1, "C1–H4": 1.09, "C1–C5": 1.48, "C5–O6": 1.3, "C5–O7": 1.3}, "bader_charge_e": -0.55, "bader_charges_e": {"C1": -0.1, "H2": 0.08, "H3": 0.06, "H4": 0.08, "C5": 1.42, "O6": -1.05, "O7": -1.05}, "work_function_eV": {"clean": 5.75, "with_it": 5.31}, "d_band_centre_of_the_bonded_atoms_when_clean_eV": -2.13, "largest_move_of_a_slab_atom_Å": 0.15, "wavenumbers_cm-1": "746i 108 135 144 212 325 331 384 449 576 680 867 899 1061 1096 1247 1302 1398 1827 2988 3094", "structure_Å": "C1 0.00 0.00 2.48; H2 0.87 0.31 3.07; H3 0.42 1.02 1.55; H4 -0.95 0.38 2.86; C5 0.01 -1.45 2.19; O6 -1.12 -2.08 2.10; O7 1.15 -2.06 2.10; Ir(s) 0.00 0.20 0.14; Ir(s) -1.40 -2.23 0.04; Ir(s) 1.43 -2.24 0.04"}}, "run_times": ["a search for a fragment's poses with the learned potential PET-MAD (103 atoms): 243 s on 16 vCPUs (AMD EPYC).", "a search for a step's saddles with the learned potential PET-MAD (103 atoms): 912 s on 16 vCPUs (AMD EPYC).", "rev-vdW-DF2 search for a saddle and its ends in our DFT code, with the learned potential PET-MAD choosing the steps (103 atoms): 964 s on 16 vCPUs (AMD EPYC).", "rev-vdW-DF2 relaxation of a slab in our DFT code (96 atoms): 58 s on 16 vCPUs (AMD EPYC).", "rev-vdW-DF2 single point on a slab in our DFT code, with a search for lower electronic states, 3 runs (96 to 103 atoms): 37 to 492 s each on 16 vCPUs (AMD EPYC).", "r²SCAN+rVV10 single point on a slab in our DFT code, with a search for lower electronic states, 2 runs (96 to 103 atoms): 243 to 276 s each on 16 vCPUs (AMD EPYC).", "optB88-vdW single point on a slab in our DFT code, with a search for lower electronic states, 2 runs (96 to 103 atoms): 70 to 77 s each on 16 vCPUs (AMD EPYC).", "RPBE single point on a slab in our DFT code, with a search for lower electronic states, 2 runs (96 to 103 atoms): 52 to 79 s each on 16 vCPUs (AMD EPYC).", "searches for saddles and their ends with a learned potential, and not DFT (103 atoms): 19 s on one shared H100.", "rev-vdW-DF2 force constants of an adsorbate by finite differences in our DFT code, 2 runs (103 atoms): 458 to 872 s each on 16 vCPUs (AMD EPYC)."]}